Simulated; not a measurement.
{"material": "amorphous Ge₄₂Se₃₀S₂₈", "family": "infrared chalcogenide glasses", "design": {"base": "Ge", "second": "Se", "second_percent": 30, "third": "S", "third_percent": 28, "fourth": null, "fourth_percent": 0}, "nominal_atomic_percent": {"Ge": 42.0, "S": 28.0, "Se": 30.0}, "method": "One cell of this glass, which learned potentials quenched from the melt and DFT then relaxed. One cell's values scatter about the glass's. The melts were cooled under a load, which was chosen to bring six trial glasses near their measured densities. So fast a quench leaves more disorder than a real glass has, and the composition may really crystallise or unmix. VASP then calculated the cells in r²SCAN+rVV10 at one k-point, without spin. A cell counts as relaxed if no force is over 0.15 eV/Å. A learned potential proposes how the ions follow a strain or a field, and directions in which it slides are pinned. That can leave one cell's modulus a fifth too high. The moduli are Voigt's averages, an upper bound. Neighbours are counted within 0.4 Å of the sum of their covalent radii but not across four-membered rings, and their means are over the atoms. The mean bond length averages each kind of bond's median. The formation energy is from the elements' crystals and molecules, whose runs had their own cutoff and k-meshes, with no correction. The electrons' responses are plain r²SCAN's. The spectrum is of independent electrons on a finer mesh, with the empty bands raised by HSE06's shift. Tauc's line is fitted where α is 100,000 to 400,000 per cm. The index is at 1550 nm, from that spectrum alone. The index leaves out the defects' absorption, below the Tauc gap or under 0.25 eV in r²SCAN. A nearly gapless cell's index can be a fifth from the others'.", "check_against_measurements": {"summary": "Against measurements on chalcogenide films and glasses, this method's mean error, and its root-mean-square error in a change, were: density 3% low and 4% (32 cases, and 1 with no value); Young's modulus 14% low and 20% (32 cases); index 7% high and 11% (18 cases); dielectric constant κ 4% high and 24% (8 cases, and 2 with no value); Tauc gap 22% low and 29% (27 cases). Over amorphous materials of all sorts, they were 1% high and 2% for 50 bond lengths, and 1% high and 13% for 53 coordination numbers. Between like materials the Tauc gap did no better than predicting no change. There were too few cases to judge dielectric constant κ. No formation energy or thermal conductivity was compared.", "properties": {"density": {"bar": "met", "least_change_taken_as_resolved": "10%"}, "Young's modulus": {"bar": "missed, with an error in a change of 20%, against a bar of 13% and 44% for predicting no change", "least_change_taken_as_resolved": "22%"}, "refractive index": {"bar": "missed, with an error in a change of 11%, against a bar of 3.5% and 22% for predicting no change", "least_change_taken_as_resolved": "13%"}, "mean bond length": {"bar": "missed, with an error in a change of 2.7% among films, against a bar of 2% and 22% for predicting no change", "least_change_taken_as_resolved": "4%"}, "mean coordination number": {"bar": "missed, with an error in a change of 13% (15% among films), against a bar of 10% and 69% for predicting no change", "least_change_taken_as_resolved": "17%"}}, "failed": {"Tauc gap, between like materials": "an error in a change of 29%, against a bar of 9% and 24% for predicting no change"}}, "atoms_in_the_cell": {"Ge": 42, "S": 28, "Se": 30}, "density_g_per_cm3": 4.006, "youngs_modulus_gpa": 30.821, "mean_coordination": 2.84, "mean_bond_length_angstrom": 2.347, "formation_energy_ev_per_atom": -0.202, "static_dielectric_constant": 12.619, "refractive_index": 2.75, "tauc_gap_ev": 1.488, "bulk_modulus_gpa": 22.02, "shear_modulus_gpa": 12.166, "electronic_dielectric_constant": 7.332, "hse06_gap_between_levels_at_gamma_ev": 1.365, "failures": [], "structure_from_the_learned_potential": {"cubic_cell_side_angstrom": 13.687, "positions_angstrom": {"Ge": [[11.146, 11.669, 5.608], [0.317, 10.07, 12.681], [5.6, 9.811, 0.074], [6.877, 5.059, 11.726], [5.547, 5.686, 4.573], [1.435, 0.678, 7.757], [4.977, 6.913, 10.44], [3.147, 5.037, 4.585], [9.676, 4.859, 9.145], [7.639, 8.432, 0.386], [1.377, 4.391, 6.295], [0.584, 3.292, 0.008], [6.087, 11.306, 10.379], [10.323, 1.315, 5.069], [11.7, 10.257, 7.612], [8.238, 6.043, 7.46], [5.309, 1.02, 11.203], [11.433, 3.634, 2.096], [8.192, 0.069, 4.957], [2.846, 4.536, 9.9], [3.41, 11.956, 4.581], [1.526, 7.987, 9.994], [5.262, 5.053, 1.021], [2.959, 1.634, 4.329], [10.367, 7.177, 2.331], [10.136, 2.53, 8.391], [3.754, 8.418, 3.294], [4.741, 0.064, 7.503], [12.394, 10.094, 2.35], [8.155, 2.645, 1.322], [12.829, 2.082, 10.667], [11.085, 0.657, 0.058], [7.954, 9.688, 7.174], [3.113, 2.35, 11.093], [4.591, 6.797, 7.315], [11.859, 6.734, 7.024], [11.511, 11.744, 10.813], [8.666, 0.427, 8.918], [10.858, 8.91, 13.172], [6.031, 0.208, 3.512], [6.48, 13.394, 13.015], [1.421, 13.485, 13.167]], "S": [[12.459, 2.546, 8.566], [9.005, 11.586, 4.971], [11.259, 6.91, 0.331], [13.548, 1.238, 0.527], [2.445, 9.985, 4.22], [6.787, 7.595, 8.226], [7.216, 6.246, 0.124], [2.971, 3.419, 3.019], [12.364, 9.028, 11.536], [3.351, 1.888, 8.24], [6.467, 3.299, 13.452], [13.183, 12.145, 12.675], [1.205, 5.012, 8.44], [5.632, 7.968, 4.42], [4.799, 4.948, 8.907], [7.723, 12.232, 11.554], [7.504, 0.824, 6.945], [11.561, 6.107, 9.112], [5.579, 11.765, 4.414], [13.117, 8.575, 7.115], [11.162, 0.758, 11.306], [8.522, 8.448, 2.429], [6.391, 11.103, 8.226], [10.792, 10.627, 0.903], [5.567, 9.417, 11.537], [6.455, 4.558, 2.931], [4.915, 1.457, 5.347], [2.508, 13.484, 3.159]], "Se": [[9.952, 5.047, 3.271], [8.262, 0.201, 0.77], [11.734, 1.524, 3.141], [11.613, 0.051, 6.619], [13.028, 5.289, 5.452], [12.771, 11.882, 3.832], [8.818, 9.002, 12.1], [13.549, 4.683, 1.782], [4.197, 12.75, 10.345], [13.275, 4.146, 11.716], [10.149, 3.377, 6.151], [11.907, 8.256, 3.752], [9.772, 9.862, 8.903], [3.692, 8.542, 8.811], [3.875, 8.4, 0.892], [0.944, 2.054, 5.613], [13.104, 11.638, 8.958], [2.252, 9.907, 11.472], [2.647, 12.25, 6.816], [0.702, 9.467, 1.235], [9.741, 7.247, 6.013], [1.235, 0.763, 10.812], [10.383, 3.124, 0.007], [4.971, 12.007, 0.597], [6.913, 4.565, 6.158], [9.246, 5.317, 11.386], [6.937, 2.094, 9.902], [2.696, 6.241, 11.577], [2.038, 6.796, 3.494], [2.9, 2.915, 13.47]]}}, "structure_relaxed_by_dft": {"cubic_cell_side_angstrom": 13.783, "positions_angstrom": {"Ge": [[11.2, 11.746, 5.613], [0.261, 10.149, 12.715], [5.682, 9.896, 0.11], [6.854, 5.087, 11.873], [5.597, 5.725, 4.602], [1.449, 0.723, 7.794], [5.013, 6.934, 10.626], [3.184, 5.1, 4.602], [9.688, 4.883, 9.157], [7.709, 8.496, 0.403], [1.409, 4.493, 6.34], [0.603, 3.243, 13.775], [6.109, 11.369, 10.502], [10.379, 1.34, 5.057], [11.685, 10.354, 7.656], [8.318, 6.094, 7.456], [5.345, 1.013, 11.288], [11.533, 3.683, 2.069], [8.266, 0.068, 4.964], [2.874, 4.556, 9.974], [3.442, 12.067, 4.621], [1.554, 8.017, 10.09], [5.333, 5.07, 1.028], [2.98, 1.678, 4.365], [10.477, 7.209, 2.321], [10.19, 2.523, 8.46], [3.815, 8.478, 3.326], [4.798, 0.06, 7.508], [12.514, 10.164, 2.353], [8.265, 2.652, 1.421], [12.944, 2.048, 10.713], [11.151, 0.651, 0.086], [7.912, 9.731, 7.237], [3.146, 2.336, 11.075], [4.669, 6.817, 7.426], [11.918, 6.819, 7.094], [11.485, 11.958, 10.88], [8.755, 0.373, 8.971], [10.945, 8.948, 13.265], [6.085, 0.278, 3.561], [6.51, 13.495, 13.113], [1.39, 13.537, 13.201]], "S": [[12.528, 2.59, 8.633], [9.074, 11.678, 4.905], [11.366, 6.938, 0.316], [13.621, 1.205, 0.523], [2.517, 10.06, 4.258], [6.862, 7.601, 8.317], [7.316, 6.287, 0.157], [3.015, 3.453, 3.035], [12.435, 9.032, 11.608], [3.415, 1.882, 8.354], [6.586, 3.302, 13.643], [13.228, 12.236, 12.656], [1.231, 5.067, 8.501], [5.684, 8.012, 4.477], [4.875, 4.991, 9.058], [7.763, 12.307, 11.667], [7.555, 0.755, 6.994], [11.58, 6.153, 9.169], [5.631, 11.949, 4.571], [13.148, 8.678, 7.221], [11.236, 0.754, 11.374], [8.642, 8.502, 2.435], [6.341, 11.087, 8.338], [10.907, 10.684, 0.893], [5.595, 9.488, 11.656], [6.512, 4.587, 2.963], [4.929, 1.575, 5.411], [2.566, 13.614, 3.181]], "Se": [[10.045, 5.079, 3.263], [8.279, 0.193, 0.808], [11.848, 1.598, 3.176], [11.68, 0.059, 6.602], [13.145, 5.411, 5.529], [12.869, 11.927, 3.871], [8.897, 9.076, 12.209], [13.679, 4.68, 1.75], [4.231, 12.831, 10.423], [13.363, 4.099, 11.802], [10.24, 3.383, 6.214], [12.04, 8.293, 3.726], [9.759, 9.921, 8.938], [3.756, 8.56, 8.953], [3.98, 8.44, 0.933], [0.982, 2.135, 5.658], [13.056, 11.791, 9.002], [2.226, 9.956, 11.543], [2.564, 12.373, 6.809], [0.752, 9.687, 1.195], [9.825, 7.32, 6.021], [1.253, 0.738, 10.83], [10.456, 3.128, 13.778], [5.031, 12.091, 0.645], [6.933, 4.602, 6.224], [9.176, 5.49, 11.367], [7.044, 2.037, 10.025], [2.715, 6.213, 11.692], [2.093, 6.845, 3.428], [2.92, 2.858, 13.513]]}}, "run_times": ["melt and quench on a learned NEP in LAMMPS, and an anneal on PET-MAD-S 1.6, 6 runs (100 atoms): 798 to 844 s each on 4 vCPUs (Intel Xeon).", "r²SCAN+rVV10 relaxation in VASP, 6 runs (100 atoms): 293 to 1,747 s each on 16 vCPUs (AMD EPYC, Intel Xeon).", "r²SCAN response to a field in VASP, 4 runs (100 atoms): 1,141 to 2,170 s each on 16 vCPUs (AMD EPYC, Intel Xeon).", "r²SCAN+rVV10 force constants in VASP, 4 runs (100 atoms): 438 to 582 s each on 16 vCPUs (AMD EPYC, Intel Xeon).", "r²SCAN+rVV10 elastic constants in VASP, 6 runs (100 atoms): 579 to 1,193 s each on 16 vCPUs (AMD EPYC, Intel Xeon).", "HSE06 levels in VASP, 4 runs (100 atoms): 145 to 200 s each on 16 vCPUs (AMD EPYC).", "r²SCAN optical spectrum in VASP, 4 runs (100 atoms): 390 to 943 s each on 16 vCPUs (AMD EPYC, Intel Xeon)."]}